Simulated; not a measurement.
{"series": "The size of Zr on a site of Al in metals", "what_changes": "the host", "about": "These values are gathered from the members' own records, and the series may have further members that aren't given here. A pair of members is compared in the methods that have both. The methods disagree on it if two put it in opposite orders, each by more than any stated margin, and it's otherwise too close to tell if one is within that margin. Signs are counted likewise. A percentage is null where the mean size is within the margin. Agreement between methods doesn't show that they're right.", "quantities": [{"quantity": "the relaxation volume, in Å³", "methods_and_checks": ["Plane-wave PAW DFT, from supercells' stresses, with each method on its own lattice. On about 4×4×4 k-points the main method (PBEsol, or RPBE in Fe, Co and Ni) missed 63 measured volumes of solutes and vacancies in elemental metals by just over 25% of their mean size on average, with every clear sign right, which narrowly fails a mark that was set beforehand. It was worst in iron and for both vacancies that were checked, whose contractions came out about twice the measured ones. No compound was checked. The series' departures from straight lines depend on the k-mesh, and are unsure."], "members": [{"member": "B2 NiAl", "PBEsol": 9.8, "r²SCAN": 10.5, "RPBE": 10.6}, {"member": "B2 RuAl", "PBEsol": 7.9, "r²SCAN": 8.6, "RPBE": 8.6}, {"member": "L1₂ Al3Sc", "PBEsol": 12.8, "r²SCAN": 13.6, "RPBE": 14.1}, {"member": "θ-phase CuAl2", "PBEsol": 5.8, "r²SCAN": 7.8, "RPBE": 6.5}], "agreement": {"margin": 0.7, "all methods": {"on_each_member's_sign": {"agree": 4, "disagree": 0}, "on_each_pair's_order": {"agree": 6, "disagree": 0}}, "r²SCAN against PBEsol": {"on_each_member's_sign": {"agree": 4, "disagree": 0}, "on_each_pair's_order": {"agree": 6, "disagree": 0}, "mean_difference": 1.05, "mean_absolute_difference_as_percent_of_the_mean_size": 11.6, "mean_absolute_difference_in_changes_between_members_as_percent_of_their_mean_size": 17.5}, "RPBE against PBEsol": {"on_each_member's_sign": {"agree": 4, "disagree": 0}, "on_each_pair's_order": {"agree": 6, "disagree": 0}, "mean_difference": 0.875, "mean_absolute_difference_as_percent_of_the_mean_size": 9.6, "mean_absolute_difference_in_changes_between_members_as_percent_of_their_mean_size": 8.3}}}]}